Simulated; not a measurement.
{"series": "The resistance of the (32-53) twin boundary in hcp conductors", "what_changes": "the conductor, and with it any crystal structure and the boundary's lowest form, such as which element lies on its plane", "about": "These values are gathered from the members' own records, and the series may have further members that aren't given here. A pair of members is compared in the methods that have both. The methods disagree on it if two put it in opposite orders, each by more than any stated margin, and it's otherwise too close to tell if one is within that margin. Signs are counted likewise. A percentage is null where the mean size is within the margin. Agreement between methods doesn't show that they're right.", "quantities": [{"quantity": "the specific resistance at 300 K, in fΩ m²", "methods_and_checks": [{"for": ["Co (hcp)"], "about": "The resistance leaves out the perfect crystals' ballistic one. In a magnet each spin's resistance is found alone, and the two are combined in parallel. This method missed its lab check. As a share of what measured polycrystals show for each boundary crossed, which is itself uncertain by up to twofold, the median resistance of clean coincidence boundaries was about 90% in Al, 20% in Cu and 20% in Ni. Against less certain measurements it was about 50% in Au and 80% in Mo. Aluminium's coherent twin resisted 9 times as much as in its one measurement, in each of two programs. Earlier studies by this method missed too, as real boundaries in bulk metals resisted more than the calculated ones."}, {"for": ["Ru (hcp)", "Zr (hcp)"], "about": "Landauer transmission from plane-wave DFT, in r²SCAN, PBEsol and LAK (the meta-GGA of Lebeda, Aschebrock and Kümmel), across one flat, ordered boundary that r²SCAN relaxed from potentials' proposals. The resistance leaves out the perfect crystals' ballistic one. This method missed its lab check. As a share of what measured polycrystals show for each boundary crossed, which is itself uncertain by up to twofold, the median resistance of clean coincidence boundaries was about 90% in Al, 20% in Cu and 20% in Ni. Against less certain measurements it was about 50% in Au and 80% in Mo. Aluminium's coherent twin resisted 9 times as much as in its one measurement, in each of two programs. Earlier studies by this method missed too, as real boundaries in bulk metals resisted more than the calculated ones."}], "members": [{"member": "Co (hcp)"}, {"member": "Ru (hcp)", "r²SCAN": 0.669, "PBEsol": 0.67, "LAK": 0.674}, {"member": "Zr (hcp)", "note": "Few or none of the search's random starts led straight to this form, so a lower one may well exist. A lower candidate was set aside, since its grains had distorted to their middles or its relaxation hadn't ended. The bicrystal in which it was searched was distorted even in its grains' middles, so thicker grains may have another form.", "r²SCAN": 2.59, "PBEsol": 2.56, "LAK": 2.55}]}]}